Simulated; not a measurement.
{"formula": "Ni13Al4Sb2Si2O28", "space_group": "C2/m", "property": "relaxed structure and formation energy", "method": {"name": "r²SCAN+U (U = 2.4 eV on Ni)", "program": "dft", "known_error": "On oxides and halides with a U in our tests, it missed measured formation enthalpies by 0.03 eV per atom and volumes by 1% on average. Its competing phases and elements may have used any of our builds. Put on one zero, their energies agreed within 0.13 meV per atom in nine of ten, but about one magnetic run in fifty ended in another state."}, "notes": ["A learned potential took the relaxation's first steps, and DFT finished it. No distortion of lower symmetry was looked for, except any that an order of spins or orbitals brings, so the crystal may be unstable against one.", "The values with spin–orbit coupling rest on a further run, with no atom moved and the spins started along c. All the others leave it out.", "The hull is built from a list of measured and predicted phases of these elements, in the same method. Most of those were relaxed by a learned potential and then loosely by DFT, which in a few left the potential's cell as it was.", "The energies of the metals with a U, and of O₂, F₂ and Cl₂, each have a shift that is fitted to measured formation enthalpies.", "A label such as Ni1 counts that element's sites, in the structure's order.", "Our list of phases has no other structure of this formula, so none was compared.", "The relaxed crystal is itself among the listed phases, one from the Materials Project.", "In our tests on oxides of divalent Mn or Ni, the gap in r²SCAN with a U was mostly too narrow, by up to 1.8 eV.", "r²SCAN+U can choose the wrong magnetic order, or give one to a crystal that really has none."], "caution": "Some of these results are doubtful; see the notes after them.", "values": {"formation_energy_eV_per_atom": -1.943, "energy_above_hull_meV_per_atom": 40, "band_gap_eV": 2.67, "gap_is_direct": false, "least_direct_gap_eV": 2.84, "density_g_per_cm3": 5.21, "volume_Å3_per_atom": 10.54, "magnetic_order": "ferrimagnetic", "kind_of_order_is_decided_in_this_method": false, "net_moment_μB_per_formula_unit": 14.0, "formation_energy_with_spin_orbit_eV_per_atom": -1.941, "band_gap_with_spin_orbit_eV": 2.67, "dimensions_of_bonding": 3, "is_polar": false, "nearest_neighbours_Å": {"Si–O": 1.6, "Al–O": 1.74, "Ni–O": 1.93, "Sb–O": 1.99}, "neighbours": {"Ni1 and Ni2": "6 O at 2.08 to 2.19 Å [NiO₆ octahedron, angles 74 to 103°]", "Ni3": "6 O (2 at 2.08, 2 at 2.09 and 2 at 2.16 Å) [NiO₆ octahedron, angles 78 to 99°]", "Ni4 and Ni5": "5 O at 1.93 to 2.24 Å [NiO₅ trigonal bipyramid]", "Al": "4 O (1 at 1.74, 2 at 1.75 and 1 at 1.80 Å) [AlO₄ tetrahedron, angles 102 to 116°]", "Sb": "6 O (4 at 1.99 and 2 at 2.05 Å) [SbO₆ octahedron, angles 81 to 98°]", "Si": "4 O (1 at 1.60, 1 at 1.63 and 2 at 1.65 Å) [SiO₄ tetrahedron]", "O1": "1 Si at 1.60 Å and 2 Ni at 1.93 Å", "O2 and O4": "1 Si at 1.63 to 1.65 Å and 3 Ni at 2.01 to 2.24 Å", "O3": "2 Al at 1.74 and 1.75 Å (127° apart) and 1 Ni at 2.02 Å", "O5": "1 Al at 1.75 Å and 3 Ni (1 at 1.95, 1 at 2.03 and 1 at 2.07 Å)", "O6": "1 Al at 1.80 Å, 1 Sb at 2.05 Å and 2 Ni at 2.08 and 2.19 Å", "O7 and O8": "1 Sb at 1.99 Å and 3 Ni at 2.02 to 2.16 Å"}, "shortest_distances_of_other_pairs_Å": {"Ni–Ni": 3.05, "Ni–Sb": 3.09, "Al–Al": 3.12, "Ni–Al": 3.12, "Ni–Si": 3.13, "Al–Sb": 3.4, "Si–Si": 3.76}, "lowest_mixture_of_other_formulas": [{"formula": "NiAl2O4", "space_group": "P4_122", "share_of_atoms": 0.286, "formation_energy_eV_per_atom": -2.794, "structure_is_from": "OQMD"}, {"formula": "Ni2SiO4", "space_group": "Fd-3m", "share_of_atoms": 0.286, "formation_energy_eV_per_atom": -2.048, "structure_is_from": "the Materials Project"}, {"formula": "NiO", "space_group": "Fm-3m", "share_of_atoms": 0.245, "formation_energy_eV_per_atom": -1.234, "structure_is_from": "the Materials Project"}, {"formula": "NiSb2O6", "space_group": "P4_2/mnm", "share_of_atoms": 0.184, "formation_energy_eV_per_atom": -1.619, "structure_is_from": "the Materials Project"}], "energy_above_that_mixture_meV_per_atom": 40}, "structure": {"cell": {"a": 5.371, "b": 22.493, "c": 8.696, "beta": 100.6}, "sites": [["Ni", "2a", 0, 0, 0], ["Ni", "4g", 0, 0.2872, 0], ["Ni", "4g", 0, 0.4279, 0], ["Ni", "8j", 0.2168, 0.1439, 0.6405], ["Ni", "8j", 0.222, 0.4305, 0.6454], ["Al", "8j", 0.2229, 0.2852, 0.6728], ["Sb", "4g", 0, 0.1402, 0], ["Si", "4i", 0.2349, 0, 0.6892], ["O", "4i", 0.068, 0, 0.3545], ["O", "4i", 0.3108, 0, 0.8795], ["O", "8j", 0.1066, 0.2773, 0.3652], ["O", "8j", 0.1555, 0.4401, 0.3848], ["O", "8j", 0.1675, 0.1492, 0.3996], ["O", "8j", 0.196, 0.2096, 0.1172], ["O", "8j", 0.1989, 0.0749, 0.1194], ["O", "8j", 0.2204, 0.3565, 0.1223]], "relaxed_in": "r²SCAN+U (U = 2.4 eV on Ni)", "before_relaxation": {"source": "a calculated one from the Materials Project", "space_group": "C2/m", "cell": {"a": 5.437, "b": 22.611, "c": 8.792, "beta": 100.72}, "sites": [["Ni", "2a", 0, 0, 0], ["Ni", "4g", 0, 0.2873, 0], ["Ni", "4g", 0, 0.428, 0], ["Ni", "8j", 0.2162, 0.1438, 0.6409], ["Ni", "8j", 0.2233, 0.4307, 0.6477], ["Al", "8j", 0.2243, 0.2853, 0.6723], ["Sb", "4g", 0, 0.1402, 0], ["Si", "4i", 0.2368, 0, 0.6899], ["O", "4i", 0.0661, 0, 0.3554], ["O", "4i", 0.3104, 0, 0.8797], ["O", "8j", 0.1048, 0.2774, 0.3654], ["O", "8j", 0.1522, 0.4399, 0.3835], ["O", "8j", 0.1661, 0.1489, 0.3996], ["O", "8j", 0.1967, 0.2099, 0.1176], ["O", "8j", 0.1997, 0.0744, 0.1186], ["O", "8j", 0.2206, 0.3565, 0.1223]]}}, "notes_on_the_results": {"notes": ["Through its 5 to 6 O, each Ni shares edges with 2 to 4 Ni and 0 to 3 Sb, and corners with 2 to 5 Ni (Ni–O–Ni 104 to 119°), 0 to 4 Al, 0 to 1 Sb and 0 to 3 Si. Through its 4 O, Al shares corners with 7 Ni, 2 Al (Al–O–Al 127°) and 1 Sb. Through its 6 O, Sb shares edges with 6 Ni, and corners with 4 Ni and 2 Al. Through its 4 O, Si shares corners with 11 Ni.", "The formation energy is relative to Ni's fitted energy, fcc Al, rhombohedral Sb, diamond Si and O₂'s fitted energy.", "The magnetic order is undecided, since the lowest states are too close to rank with confidence.", "Occupations of the d shells' natural orbitals, out of 1 for each spin, with U = 2.4 eV on Ni: Ni1, majority 1.00 × 5 and minority 1.00 × 3, 0.14, 0.13; Ni2, majority 1.00 × 5 and minority 1.00 × 3, 0.14, 0.13; Ni3, majority 1.00 × 5 and minority 1.00 × 3, 0.15, 0.13; Ni4, majority 1.00 × 3, 0.99 × 2 and minority 1.00 × 2, 0.99, 0.16, 0.10. Other sites are left out.", "The electrons with a U may settle in several states, and this is the lowest that a search found in this cell.", "The band gap is indirect, from the zone-boundary point k = (0.5, 0.5, 0) to Γ. Both edges of the gap belong to the minority spin. The least direct gap within one spin lies at the zone-boundary point k = (0.5, 0.5, −0.5). Here k is in the reciprocal axes of the conventional cell."]}, "run_times": {"relaxation_and_ground_state": ["The learned potential PET-OMat, first guess at the structure, which DFT may not use (49 atoms): 10 s on 4 vCPUs (Intel Xeon).", "r²SCAN+U single point, 3 runs (49 atoms, 20 k-points, spin-polarised): 4 to 5 s each on one H100 GPU, summing to 13 s.", "r²SCAN+U single point, 4 runs (49 atoms, spin-polarised): from 14 s (15 k-points, light settings) to 70 s (108 k-points) on 16 vCPUs (AMD EPYC), summing to 2.1 min.", "r²SCAN+U single point, 3 runs (49 atoms, spin-polarised): from 64 s to 3.2 min (both of those: 15 k-points, light settings) on 4 vCPUs, summing to 6.5 min.", "r²SCAN+U search for the lowest filling of the orbitals (49 atoms, 6 k-points, spin-polarised, light settings): 5.3 min on 16 vCPUs (AMD EPYC).", "r²SCAN+U search for the lowest filling of the orbitals (49 atoms, 6 k-points, spin-polarised, light settings): 72 s on 4 vCPUs (AMD EPYC).", "r²SCAN+U relaxation (49 atoms, 20 k-points, spin-polarised, 6 steps): 2.5 min on 4 vCPUs (AMD EPYC 9R45).", "r²SCAN+U single point, 71 runs: from 11 s (49 atoms, 20 k-points, light settings) to 2.7 min (98 atoms, 40 k-points, spin-polarised) on 16 vCPUs, summing to 44 min.", "r²SCAN+U single point with band energies, 2 runs (49 atoms, 80 k-points, spin-polarised): 61 s (bands at 17 k-points) and 2.1 min (bands at 84 k-points) on 16 vCPUs (AMD EPYC).", "r²SCAN+U single point with band energies, 2 runs (49 atoms, spin-polarised): 4 s (15 k-points, bands at 18 k-points) and 5 s (80 k-points, bands at 40 k-points) on one H100 GPU.", "r²SCAN+U+SOC single point with band energies (49 atoms, 15 k-points, bands at 18 k-points): 9.7 min on 16 vCPUs (AMD EPYC).", "Together these used 18 vCPU-hours and 22 s of an H100."]}}